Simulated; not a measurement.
{"formula": "V7Fe", "space_group": "I4/mmm", "property": "magnetocrystalline anisotropy and orbital moments", "method": {"name": "r²SCAN with spin–orbit coupling, in the projected form, by second variation, summed by tetrahedra", "program": "dft", "known_error": "On 20 ferromagnetic metals in our tests, given their measured structures and orders, it had the measured easy direction for 16 and the anisotropy constant within a factor of two for 10, but another order can reverse its sign. r²SCAN has no unique form for spins that can tilt. On 60 random magnets with small cells, in the DFT code but with smearing, older PAW data and coarser k-meshes, the spin–orbit part in its multicollinear form, which we trust less, differed from the projected form's by a median of 21%, and had the other sign for 6. In the projected form, second variation came within 10% of self-consistent runs for 56 of the 58 of those that had both."}, "notes": ["The anisotropy is for 0 K, and includes the dipolar energy. We haven't tested the orbital moments against measurements.", "The remaining notes are on the crystal's structure and ground state.", "r²SCAN can give a metal moments that are too large, or that the real one lacks, and can choose the wrong order."], "values": {"anisotropy_constant_MJ_per_m3": -0.12, "anisotropy_energy_meV_per_magnetic_atom": -0.038, "easy_plane_at_right_angles_to": "c", "direction_is_clear_of_the_k_point_error": true, "orbital_moments_μB": {"spins along c": {"V1": -0.006, "V3": -0.011, "Fe": 0.027}, "spins along a": {"V1": -0.007, "V3": -0.009, "Fe": 0.026}}}, "structure": {"cell": {"a": 4.167, "c": 11.82}, "sites": [["V", "2a", 0, 0, 0], ["V", "4e", 0, 0, 0.247], ["V", "8g", 0, 0.5, 0.1229], ["Fe", "2b", 0, 0, 0.5]], "relaxed_in": "r²SCAN", "starting_structure": "a calculated one from the Alexandria database"}, "ground_state": {"method": "r²SCAN", "program": "dft", "energy_above_hull_meV_per_atom": null, "magnetic_order": "antiferromagnetic"}, "notes_on_the_results": {"notes": ["In the calculated order, spins are parallel out to 5.89 Å, and opposed in all of the Fe–V1 pairs at 5.91 Å and in none at 6.59 Å. That leaves out the V atoms with smaller moments. An element's sites are numbered as they come in the structure. The real crystal's pattern can be another.", "Spin–orbit coupling is added to the collinear state by second variation. In r²SCAN the spin moments within atomic spheres are V1 ±0.72, V2 ±0.05, V3 ±0.42, Fe ±1.44 μB. The magnetic atoms are taken to be those of V1 and Fe.", "The spins lie in the plane at right angles to c. Along c they cost 0.0378 meV per magnetic atom more, so K = −0.118 MJ/m³, to within about 0.005 from the k-points and how they are summed.", "In meV per magnetic atom, the energy along a less that along c is made of −0.0267 from spin–orbit coupling in second variation with smearing, −0.0033 from removing the smearing and −0.0078 from the dipolar fields between the atoms (without a sample's shape). Half the change in each element's spin–orbit energy is V −0.0056, Fe −0.0207. That splits what two elements cause together equally between them, and would add up to the first part if second order were exact.", "Orbital moments are means over a site's atoms, projected on orthogonalised (Löwdin) atomic orbitals, in second variation, and positive where parallel to the atom's spin.", "The dipolar part is summed over the spin density of the run without spin–orbit coupling. It leaves out each atom's field on itself, taking an atom to be all the points that lie nearest to it. With touching spheres as the atoms, it would be −0.0075 meV per magnetic atom, in place of −0.0078.", "In its projected form, r²SCAN sees the spin density only along the direction that is being tested, so a tilt of the spins away from that direction has no exchange field.", "The finest k-mesh has 1,600 points. The directions' energies are summed on it by tetrahedra, which have no smearing but converge more slowly with the k-mesh. The density, the spin and orbital moments and the elements' shares have a Gaussian smearing of 0.1 eV. The PAW data and the cutoff, of 561 eV, are the defaults of the DFT code.", "The remaining notes are on the crystal's structure and ground state.", "The energy above the hull isn't given."]}, "run_times": {"this_property": ["r²SCAN single point (16 atoms, 200 k-points, spin-polarised): 33 s on 4 vCPUs (Intel Xeon).", "NumPy and SciPy, dipolar sum over the spin density: 8 s on 4 vCPUs (Intel Xeon).", "r²SCAN single point with force-theorem magnetic anisotropy, continued from the converged state (16 atoms, 200 k-points, 1,600-point k-mesh for the non-self-consistent bands, spin-polarised): 7.2 min on 4 vCPUs (Intel Xeon).", "Together these used 32 vCPU-minutes."]}}